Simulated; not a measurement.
{"formula": "AuAsOS", "space_group": "P2_1", "property": "refractive index and optical absorption", "method": {"name": "r²SCAN by independent particles, moved to HSE06's gap, without excitons, local fields, phonons or spin–orbit coupling", "program": "dft", "known_error": "In our tests on 54 crystals with direct gaps over 1.2 eV, it missed the refractive index measured below the gap by 3% on average, while Abbe numbers were about a quarter too high, and absorption near the edge was often only half the measured."}, "notes": ["If p, d or f levels of Au form a band edge, spin–orbit coupling mixes them, which can shrink the spread between polarisations.", "The onsets share the error of HSE06's gap. In our tests on 150 semiconductors to which it gave 1 to 4 eV, HSE06 missed the measured gap by 0.3 eV on average, and was up to about 1 eV too narrow in ionic ones.", "Coordinates of k are in the reciprocal axes of the conventional cell.", "The remaining notes are on the crystal's structure and ground state.", "In our tests on compounds of Rh, Ir, Pd, Pt or Au with oxygen or a halogen, the gap in r²SCAN was typically 30 to 50% narrower than HSE06's, which may itself be too wide.", "With spin–orbit coupling a gap in r²SCAN is usually too narrow, so it needn't be nearer the real one than the gap without."], "caution": "Some of these results are doubtful; see the notes after them.", "values": {"refractive_index_at_long_wavelengths": 2.36, "electronic_permittivity": 5.55, "refractive_index_at_589_nm": 2.52, "refractive_index_at_589_nm_by_polarisation": {"along b": 2.38, "at 40° from c": 2.57, "at 32° from a": 2.6}, "birefringence_at_long_wavelengths": 0.181, "birefringence_at_589_nm": 0.225, "abbe_number": 9.9, "onset_of_direct_absorption_at_1_per_μm_eV": 2.9, "onset_above_band_gap_eV": 0.04, "onset_of_direct_absorption_at_10_per_μm_eV": 3.45, "direct_absorption_at_589_nm_per_μm": 0, "efficiency_of_an_ideal_solar_cell_0.5_μm_thick_by_direct_absorption_percent": 5.6}, "structure": {"cell": {"a": 6.607, "b": 4.559, "c": 12.325, "beta": 98.16}, "sites": [["Au", "2a", 0.0544, 0, 0.1866], ["Au", "2a", 0.3406, 0.2102, -0.0003], ["As", "2a", 0.0335, 0.7502, 0.5926], ["As", "2a", 0.452, 0.3899, 0.7046], ["O", "2a", 0.0804, -0.077, 0.466], ["O", "2a", 0.2971, 0.6286, 0.6151], ["S", "2a", 0.2229, 0.2003, 0.8141], ["S", "2a", 0.3598, 0.2465, 0.1874]], "relaxed_in": "r²SCAN", "starting_structure": "a calculated one from the Open Quantum Materials Database"}, "ground_state": {"method": "r²SCAN", "program": "dft", "energy_above_hull_meV_per_atom": 65, "magnetic_order": "none"}, "notes_on_the_results": {"notes": ["Every transition is moved up by 0.59 eV, which makes the least direct gap 2.90 eV, as in HSE06. The band gap in HSE06 is 2.86 eV, and without phonons nothing is absorbed between the two.", "The transition across r²SCAN's least direct gap, at a point near k = (0.09, 0, −0.37), is allowed: its Kane energy 2|p|²/m is 1.01 eV, as a mean over polarisations.", "Some polarisation reaches 1 per μm at 2.90 eV, and at 3.18 eV all of them do, a spread of 0.28 eV. The first polarisation lies at 8° from a and the last nearly perpendicular to the ab plane, 86° apart.", "Up to 10 eV, the mean ε₂, smoothed by 0.1 eV, has a peak of 8.2 at 5.1 eV.", "Sunlight (AM1.5G) offers 2.6 mA/cm² above the band gap of 2.86 eV, of which a film 500 nm thick on a mirror, with no reflection at its front, absorbs 2.4. With only the radiative loss of a perfect absorber with that gap, a film's efficiency would be 5.6%.", "Spin–orbit coupling, which is left out, narrows the least direct gap by 0.14 eV, and may move the onsets by as much.", "The remaining notes are on the crystal's structure and ground state.", "The crystal's relaxation moved far from the starting structure."]}, "run_times": {"this_property": ["HSE06 single point with band energies (16 atoms, 32 k-points, bands at 7 k-points): 48 s on 16 vCPUs (AMD EPYC).", "r²SCAN single point with independent-particle optics (16 atoms, 50 k-points, 161 bands, k·p interpolation between the k-points): 2.0 min on 4 vCPUs (AMD EPYC).", "r²SCAN single point with independent-particle optics (16 atoms, 50 k-points, 1 k-point for the optics, 28 empty bands): 63 s on 4 vCPUs (AMD EPYC).", "Together these used 25 vCPU-minutes."]}}